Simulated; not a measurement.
{"formula": "LiZrIrGe", "space_group": "F-43m", "property": "band gap", "method": {"name": "HSE06, without phonons or spin–orbit coupling, but for the values that name the coupling", "program": "dft", "known_error": "In our tests on nine compounds of Pd, Pt or Ir without moments, none an oxide, fluoride or chloride, HSE06 missed the measured gap by 0.3 eV on average, either way."}, "notes": ["In our tests on eight semiconductors of Ru or Ir, HSE06's gaps were 0.3 eV wider than measured on average, and r²SCAN's were the nearer in six.", "The change that spin–orbit coupling makes to the gap is from HSE06 made self-consistent with it."], "values": {"band_gap_eV": 2.27, "gap_type": "indirect", "valence_top_at": "L", "conduction_bottom_at": "X", "least_direct_gap_eV": 2.72, "least_direct_gap_at": "W", "band_gap_with_spin_orbit_eV": 2.28, "least_direct_gap_with_spin_orbit_eV": 2.61}, "structure": {"cell": {"a": 6.251}, "sites": [["Li", "4a", 0, 0, 0], ["Zr", "4c", 0.25, 0.25, 0.25], ["Ir", "4b", 0.5, 0.5, 0.5], ["Ge", "4d", 0.75, 0.75, 0.75]], "relaxed_in": "r²SCAN", "starting_structure": "a calculated one from the Alexandria database"}, "ground_state": {"method": "r²SCAN", "program": "dft", "energy_above_hull_meV_per_atom": 0, "band_gap_eV": 1.84, "band_gap_with_spin_orbit_eV": 1.84, "magnetic_order": "none"}, "run_times": {"this_property": ["HSE06 single point with band energies (4 atoms, 5×5×5 k-mesh, bands at 5 k-points): 10 s on 16 vCPUs (Intel Xeon).", "HSE06 single point (4 atoms, 4×4×4 k-mesh): 10 s on 16 vCPUs (Intel Xeon).", "HSE06+SOC single point (4 atoms, 4×4×4 k-mesh): 20 s on 16 vCPUs (Intel Xeon).", "Together these used 11 vCPU-minutes."]}}